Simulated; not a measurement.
{"formula": "AuGaI3Br", "space_group": "P1", "property": "refractive index and optical absorption", "method": {"name": "r²SCAN+rVV10 by independent particles, moved to HSE06's gap, without excitons, local fields, phonons or spin–orbit coupling", "program": "dft", "known_error": "In our tests on 54 crystals with direct gaps over 1.2 eV, it missed the refractive index measured below the gap by 3% on average, while Abbe numbers were about a quarter too high, and absorption near the edge was often only half the measured."}, "notes": ["Local fields would lower the index and the absorption most for light polarised perpendicular to its layers. In our tests on four layered semiconductors, that index less the one within the layers was 0.2 to 0.6 too high, so a large birefringence may be half the real one, and a small one many times too small or of the wrong sign. If p, d or f levels of Au and I form a band edge, spin–orbit coupling mixes them, which can brighten a weak or forbidden transition, though not one that parity forbids, and can shrink the spread between polarisations.", "The onsets share the error of HSE06's gap. In our tests on 31 oxides and halides of Zn, Cd, Ga, In, Ge, Sn or Sb, HSE06's gap was nearly always narrower than the measured one, by 0.55 eV on average.", "Coordinates of k are in the reciprocal axes of the conventional cell.", "The remaining notes are on the crystal's structure and ground state.", "In our tests on compounds of Rh, Ir, Pd, Pt or Au with oxygen or a halogen, the gap in r²SCAN+rVV10 was typically 30 to 50% narrower than HSE06's, which may itself be too wide."], "caution": "Some of these results are doubtful; see the notes after them.", "structure": {"cell": {"a": 5.962, "b": 6.471, "c": 7.132, "alpha": 114.3, "beta": 112.38, "gamma": 93.96}, "sites": [["Au", "1a", 0, 0, 0], ["Ga", "1a", 0.8399, 0.3376, 0.6589], ["I", "1a", 0.2497, 0.6884, 0.9258], ["I", "1a", 0.7151, 0.2768, 0.9521], ["I", "1a", 0.9552, 0.9816, 0.435], ["Br", "1a", 0.5184, 0.4459, 0.4433]], "relaxed_in": "r²SCAN+rVV10", "starting_structure": "a calculated one from the Open Quantum Materials Database"}, "values": {"refractive_index_at_long_wavelengths": 2.11, "electronic_permittivity": 4.47, "refractive_index_at_589_nm": 2.21, "refractive_index_at_589_nm_by_polarisation": {"at 42° from a": 2.1, "at 15° from c": 2.19, "at 42° from b": 2.33}, "birefringence_at_long_wavelengths": 0.206, "birefringence_at_589_nm": 0.225, "abbe_number": 16, "onset_of_direct_absorption_at_1_per_μm_eV": 3.44, "onset_above_band_gap_eV": 0.41, "onset_of_direct_absorption_at_10_per_μm_eV": 3.96, "direct_absorption_at_589_nm_per_μm": 0, "efficiency_of_an_ideal_solar_cell_0.5_μm_thick_by_direct_absorption_percent": 1.5}, "ground_state": {"method": "r²SCAN+rVV10", "program": "dft", "energy_above_hull_meV_per_atom": 36, "magnetic_order": "none"}, "notes_on_the_results": {"notes": ["Every transition is moved up by 0.76 eV, which makes the least direct gap 3.19 eV, as in HSE06. The band gap in HSE06 is 3.03 eV, and without phonons nothing is absorbed between the two.", "The transition across r²SCAN+rVV10's least direct gap, at the zone-boundary point k = (0, 0, 0.5), is weak: its Kane energy 2|p|²/m is 0.04 eV, as a mean over polarisations. The first transition at that point whose mean Kane energy is 1 eV or more lies 1.13 eV higher.", "Some polarisation reaches 1 per μm at 3.37 eV, and at 3.62 eV all of them do, a spread of 0.24 eV. The first polarisation lies at 35° from c and the last at 47° from a, 74° apart.", "Up to 10 eV, the mean ε₂, smoothed by 0.1 eV, has a peak of 7.5 at 6.7 eV.", "Sunlight (AM1.5G) offers 1.7 mA/cm² above the band gap of 3.03 eV, of which a film 500 nm thick on a mirror, with no reflection at its front, absorbs 0.6 by direct transitions. With only the radiative loss of a perfect absorber with that gap, a film's efficiency would be 1.5%.", "Spin–orbit coupling, which is left out, narrows the least direct gap by 0.08 eV, and may move the onsets by as much.", "The remaining notes are on the crystal's structure and ground state.", "The crystal's relaxation moved far from the starting structure."]}, "run_times": {"this_property": ["HSE06 single point with band energies (6 atoms, 45 k-points, bands at 7 k-points): 30 s on 16 vCPUs (Intel Xeon).", "r²SCAN+rVV10 single point with independent-particle optics (6 atoms, 90 k-points, 45-point k-mesh for the optics, 84 bands, k·p interpolation between the k-points): 1.8 min on 4 vCPUs (Intel Xeon).", "r²SCAN+rVV10 single point with independent-particle optics (6 atoms, 90 k-points, 1 k-point for the optics, 14 empty bands): 93 s on 4 vCPUs (Intel Xeon).", "Together these used 21 vCPU-minutes."]}}